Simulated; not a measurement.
{"formula": "InZr3F15", "space_group": "R-3c", "property": "band gap", "method": {"name": "HSE06, without phonons or spin–orbit coupling, but for the values that name the coupling", "program": "dft"}, "values": {"band_gap_eV": 7.95, "gap_type": "direct", "valence_top_at": "Γ", "conduction_bottom_at": "Γ", "least_direct_gap_eV": 7.95, "band_gap_with_spin_orbit_eV": 7.95}, "structure": {"cell": {"a": 12.125, "c": 11.135}, "sites": [["In", "6a", 0, 0, 0.25], ["Zr", "18e", 0.4304, 0, 0.25], ["F", "18e", 0.7119, 0, 0.25], ["F", "36f", 0.0513, 0.4753, 0.6236], ["F", "36f", 0.0761, 0.1593, 0.1393]], "relaxed_in": "r²SCAN", "starting_structure": "a calculated one from the Materials Project"}, "ground_state": {"method": "r²SCAN", "program": "dft", "energy_above_hull_meV_per_atom": 0, "band_gap_eV": 6.35, "magnetic_order": "none"}, "notes_on_the_results": {"notes": ["Spin–orbit coupling doesn't change the gap in r²SCAN on this structure, and so is taken not to change HSE06's."], "on_the_method": {"known_error": "In our tests on 19 halides to which it gave over 6 eV, HSE06 was 2 eV narrower than the measured gap on average."}}, "run_times": {"this_property": ["HSE06 single point with band energies (38 atoms, 3×3×3 k-mesh, bands at 4 k-points): 58 s on 16 vCPUs (AMD EPYC).", "r²SCAN+SOC single point with band energies (38 atoms, 3×3×3 k-mesh, with a search for the band edges over many further k-points): 16 s on 16 vCPUs (AMD EPYC).", "Together these used 20 vCPU-minutes.", "Of these, the runs added for a study of the band edges with spin–orbit coupling (methods run: r²SCAN+SOC) used 4.3 vCPU-minutes.", "A calculation may also rest on runs that weren't added for it."]}}